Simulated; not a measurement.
{"formula": "SrAg3Mn4O12", "space_group": "Im-3", "property": "magnetic ordering temperature, exchange couplings and magnons", "method": {"name": "r²SCAN linear response, with a classical Monte Carlo", "program": "The DFT code and UppASD 6.0.2"}, "notes": ["These values belong to the calculated collinear order, which may well not be the real one, and another order would have others.", "The spins are turned slightly, with all the electrons free to relax, and the energy is mapped on E = −Σ J e·e over pairs of unit vectors, so a positive J favours parallel spins.", "The response leaves out the U with which the crystal was relaxed.", "The model leaves out anisotropy, which can hold a collinear order against a small gain.", "The Curie–Weiss temperature is much rougher than an ordering temperature, and can have the wrong sign where couplings compete.", "A coupling's neighbours are the number of such pairs that an atom of its first site has, on average.", "The remaining notes are on the crystal's structure and ground state.", "r²SCAN+U can choose the wrong magnetic order, or give one to a crystal that really has none."], "caution": "Some of these results are doubtful; see the notes after them.", "structure": {"cell": {"a": 7.521}, "sites": [["Ag", "6b", 0, 0.5, 0.5], ["Sr", "2a", 0, 0, 0], ["Mn", "8c", 0.25, 0.25, 0.25], ["O", "24g", 0, 0.1845, 0.3005]], "relaxed_in": "r²SCAN+U (U = 1.7 eV on Mn)", "starting_structure": "a calculated one from the Open Quantum Materials Database"}, "values": {"curie_temperature_K": null, "mean_field_temperature_K": null, "curie_weiss_temperature_K": 166, "model_keeps_the_order": false, "magnon_bandwidth_meV": null, "mean_spins_with_what_they_induce_μB": {"Mn": 3.43}, "chief_couplings": [{"pair": "Mn–Mn", "distance_Å": 3.76, "neighbours": 6, "J_meV": 7.23}, {"pair": "Mn–Mn", "distance_Å": 5.32, "neighbours": 6, "J_meV": 1.66}, {"pair": "Mn–Mn", "distance_Å": 5.32, "neighbours": 6, "J_meV": -0.95}, {"pair": "Mn–Mn", "distance_Å": 6.51, "neighbours": 6, "J_meV": -2.31}, {"pair": "Mn–Mn", "distance_Å": 6.51, "neighbours": 2, "J_meV": 1.26}, {"pair": "Mn–Mn", "distance_Å": 7.52, "neighbours": 6, "J_meV": 2.54}, {"pair": "Mn–Mn", "distance_Å": 8.41, "neighbours": 12, "J_meV": -0.78}, {"pair": "Mn–Mn", "distance_Å": 8.41, "neighbours": 12, "J_meV": -0.39}, {"pair": "Mn–Mn", "distance_Å": 9.21, "neighbours": 12, "J_meV": -0.45}, {"pair": "Mn–Mn", "distance_Å": 9.21, "neighbours": 12, "J_meV": 0.04}, {"pair": "Mn–Mn", "distance_Å": 11.28, "neighbours": 6, "J_meV": 1.17}, {"pair": "Mn–Mn", "distance_Å": 11.28, "neighbours": 24, "J_meV": -0.06}]}, "ground_state": {"method": "r²SCAN+U", "program": "dft", "energy_above_hull_meV_per_atom": 39, "magnetic_order": "ferromagnetic", "kind_of_order_is_decided_in_this_method": false}, "notes_on_the_results": {"notes": ["An oxide or a halide without a gap is often a false metal, whose couplings can be far from the real crystal's.", "In this calculation it is a metal.", "All of one atom's couplings add up to: Mn +42.9 meV. The model fades them out between 12 and 24 Å, and each sum is of the faded ones, though the chief couplings are given whole.", "Cooled in UppASD, the model ends in another collinear order, 0.93 meV per spin below this order. That gain is 4.1% of the cooled state's energy. In that state the Mn–Mn pairs at 3.76 Å that are parallel in this order have a mean cosine of +0.33, and the Mn–Mn pairs at 6.51 Å that are parallel in this order have a mean cosine of −1.00.", "In a classical Monte Carlo (UppASD) the cooled state orders at 108 K, against 173 K in mean field. Since that state isn't the collinear order that was calculated, neither of its temperatures is given as a value. Couplings from small turns may not hold so far from the calculated order, so they suggest only that turning some spins would lower it.", "The response is on a k-mesh of 512 points, with a smearing of 0.1 eV.", "A metal's distant couplings converge slowly. In our test on 142 metals of up to 16 atoms, by the force theorem, a k-mesh 1.5 times as fine, with the couplings faded out by 36 Å, changed the mean-field temperature by a median 1%. It changed those stiffnesses and magnon speeds that we would give as values by a median 3%, and one in ten by over 14%, and it reversed the order's stability against small turns in 9 of the metals.", "The remaining notes are on the crystal's structure and ground state.", "The magnetic order is undecided, since the lowest states are too close to rank with confidence.", "The crystal comes out as a metal with its U, which suits insulators: a U favours moments, and an order of charges or orbitals that would open a gap can be missed."]}, "run_times": {"this_property": ["r²SCAN single point (20 atoms, 4×4×4 k-mesh, spin-polarised, light settings): 24 s on 4 vCPUs (Intel Xeon).", "r²SCAN single point with exchange couplings (20 atoms, 8×8×8 k-mesh, spin-polarised): 19 min on 8 vCPUs (Intel Xeon).", "UppASD, classical Heisenberg Monte Carlo temperature scan with the model's ground state (4 spins and 2,088 couplings per cell, supercells of some thousands of spins): 10 min on 2 vCPUs (AMD EPYC).", "Together these used 2.9 vCPU-hours."]}}